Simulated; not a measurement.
{"formula": "CaSnS2", "space_group": "P2_1/m", "property": "band gap under pressure", "method": {"name": "r²SCAN+rVV10, from cells of slightly less and more volume with the shape and atoms relaxed, at 0 K", "program": "dft", "known_error": "In our tests of r²SCAN on nine mostly stiff crystals without moments, the gap's dE/d ln V was on average 1.0 eV from the measured one and its dE/dP 7 meV per GPa, though a soft crystal's error per GPa can be many times that."}, "notes": ["Its molecules, chains or layers are only weakly bound to one another, so the modulus, and any slope per GPa, is rough.", "The slopes leave out spin–orbit coupling, which can change them."], "caution": "The crystal's structure or ground state is in some doubt; see the notes after the results.", "values": {"gap_slope_with_pressure_meV_per_GPa": -31.2, "gap_slope_with_log_volume_eV": 1.48, "least_direct_gap_slope_with_log_volume_eV": 1.46, "hydrostatic_bulk_modulus_GPa": 47.5}, "structure": {"cell": {"a": 4.143, "b": 4.018, "c": 11.428, "beta": 95.87}, "sites": [["Ca", "2e", 0.2125, 0.25, 0.3777], ["Sn", "2e", 0.3073, 0.25, 0.8788], ["S", "2e", 0.1053, 0.25, 0.1388], ["S", "2e", 0.2886, 0.25, 0.6279]], "relaxed_in": "r²SCAN+rVV10", "starting_structure": "a calculated one from the Open Quantum Materials Database"}, "ground_state": {"method": "r²SCAN+rVV10", "program": "dft", "energy_above_hull_meV_per_atom": 51, "band_gap_eV": 0.62, "band_gap_with_spin_orbit_eV": 0.59, "magnetic_order": "none"}, "notes_on_the_results": {"notes": ["With 2% less and more volume (steps of 0.02 in ln V), and the shape and atoms relaxed, the pressure changes by +1.00 and −0.90 GPa, which is a bulk modulus of 47.5 GPa. Each 1% of volume changes a by 0.34%, b by 0.27% and c by 0.36%, and the angles too.", "The r²SCAN+rVV10 gap changes by −29 meV when squeezed and by +31 meV when stretched, so dE/d ln V is 1.48 eV and dE/dP is −31.2 meV per GPa.", "The least direct gap changes by −29 meV when squeezed and by +30 meV when stretched, so its dE/d ln V is 1.46 eV and its dE/dP is −30.7 meV per GPa.", "The remaining notes are on the crystal's structure and ground state.", "Another structure of this formula, one built by analogy with a form of BaSnS₂, in space group P2_1/c, lies 9 meV per atom below the crystal.", "At its size, the gap in r²SCAN+rVV10 is typically 20 to 40% too narrow, by our tests, and can be under half the real one."]}, "run_times": {"this_property": ["r²SCAN+rVV10 relaxation in a fixed cell, 7 runs (8 atoms, 196 k-points): from 9 s (1 step) to 16 s (7 steps) on 16 vCPUs (AMD EPYC), summing to 86 s.", "r²SCAN+rVV10 single point with band energies, 2 runs (8 atoms, 120 k-points, bands at 57 k-points): 11 to 13 s each on 4 vCPUs (AMD EPYC).", "r²SCAN+rVV10 single point with band energies (8 atoms, 120 k-points, bands at 57 k-points): 7 s on 16 vCPUs (AMD EPYC).", "Together these used 26 vCPU-minutes."]}}